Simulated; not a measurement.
{"formula": "In", "space_group": "Fm-3m", "property": "Bader charges", "method": {"name": "r²SCAN, with Bader's analysis of the density", "program": "our DFT code", "known_error": "In our tests on over 100 crystals, our DFT code's and VASP's mean charges of an element differed by 0.01 e in the median, and by about 0.3 e at most, in perchlorates, where our DFT code's match a calculation with all the electrons."}, "notes": ["A Bader charge is not an oxidation state: in a salt it's usually smaller, and in an alloy it also counts how the atoms share the space.", "Our own script averages the atoms' charges, and gives any maximum of the density on a bond between two like atoms of a non-metal or metalloid to those atoms.", "Electrons between the atoms, as in an electride, count as an atom's unless the density has a maximum there."], "values": {"mean_charges_e": {"In": 0.0}, "mean_basin_volumes_Å3": {"In": 26.2}}, "structure": {"cell": {"a": 4.717}, "sites": [["In", "4a", 0, 0, 0]], "relaxed_in": "r²SCAN", "starting_structure": "a calculated one from the Alexandria database"}, "ground_state": {"method": "r²SCAN", "program": "our DFT code", "energy_above_hull_meV_per_atom": 0, "magnetic_order": "none"}, "notes_on_the_results": {"notes": ["The remaining notes are on the crystal's structure and ground state.", "The crystal's relaxation began in space group C2/m with 2 atoms in the primitive cell, and ended within 0.03 Å of the higher symmetry of space group Fm-3m."]}, "run_times": {"this_property": ["Our DFT code, r²SCAN single point with Bader charges (1 atom, 20×20×20 k-mesh): 3 s on 4 vCPUs (AMD EPYC)."]}}